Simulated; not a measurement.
{"formula": "AgAuIn4", "space_group": "P4/mmm", "property": "Mössbauer parameters", "of": {"nucleus": "197Au"}, "method": {"name": "r²SCAN", "program": "dft", "known_error": "Those of linear gold(I) were 11 to 38% too small, and those of square-planar gold(III) up to 1.9 mm/s off, most of all where the measured one is near zero."}, "notes": ["Spin–orbit coupling is left out, which can move the gradients at and beside Au and In. In our tests it moved some heavy elements' by next to nothing, and Bi's in Bi₂Se₃ by over half.", "The line was fitted to shifts from −1.47 to +2.45 mm/s, so one outside that range may be further off."], "structure": {"cell": {"a": 4.67, "c": 6.569}, "sites": [["Ag", "1a", 0, 0, 0], ["Au", "1d", 0.5, 0.5, 0.5], ["In", "4i", 0, 0.5, 0.2506]], "relaxed_in": "r²SCAN", "starting_structure": "a calculated one from the Alexandria database"}, "values": {"sites": {"Au": {"isomer_shift_mm_per_s": null, "quadrupole_splitting_mm_per_s": 0.19, "Vzz_1e21_V_per_m2": 1.82, "asymmetry": 0, "Vzz_axis": "along c"}}}, "ground_state": {"method": "r²SCAN", "program": "dft", "energy_above_hull_meV_per_atom": 4, "magnetic_order": "none"}, "notes_on_the_results": {"notes": ["The parameters are for atoms at rest. Velocities are for the γ ray of 77.3 keV. The splitting has the sign of eQVzz, for the ground level's tabulated quadrupole moment Q of +547 mb (Stone, IAEA, INDC(NDS)-0833, 2021).", "At Au the isomer shift comes out as +3.63 mm/s.", "By Löwdin's projections in the DFT code, Au's d orbitals hold 9.60 electrons, and dxy + dx²−y² − (dxz + dyz)/2 − dz² is 0.00, with z along the axis of Vzz. These counts move charge from anions to cations, so they compare only between sites with like neighbours, and to about 0.03 electron. A positive imbalance makes Vzz more positive, but uneven p orbitals, which aren't counted, often outweigh it.", "The isomer shift is against a source in Pt, from the density at the nucleus by a straight line that is fitted to the measured shifts of 12 sites. It misses those by nearly a fifth of their range, so the shift isn't given as a value."]}, "run_times": {"this_property": ["r²SCAN single point with electric field gradients (6 atoms, 2,704 k-points): 57 s on 4 vCPUs (Intel Xeon).", "r²SCAN single point with electric field gradients on a coarser k-mesh as a check (6 atoms, 1,280 k-points): 22 s on 4 vCPUs (Intel Xeon).", "r²SCAN single point (6 atoms, 640 k-points): 17 s on 4 vCPUs (AMD EPYC).", "Together these used 6.4 vCPU-minutes."]}}